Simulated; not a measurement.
{"formula": "LaNi5", "space_group": "P6/mmm", "property": "the elastic constants, and the bulk, shear and Young's moduli", "method": {"name": "small strains, starting from the crystal as relaxed in r²SCAN+D4", "program": "our DFT code", "run_in": "r²SCAN+D4", "as_run": ["Our DFT code strained the relaxed crystal, in r²SCAN+D4."], "in_general": "The cell is strained slightly along each independent direction, its atoms are relaxed, and the elastic constants are read from the stresses, in the ground state's own method and magnetic order. The moduli are Hill's means for a dense polycrystal at 0 K. They say how a perfect crystal gives at first, and nothing of when it yields or breaks. Our DFT code, VASP or ABINIT gives the forces and stresses, and our own scripts fit the constants to them. Outside our DFT code they also relax the atoms, and they correct VASP's stress for its cutoff."}, "notes": ["Our DFT code strained the relaxed crystal, in r²SCAN+D4."], "structure": {"cell": {"a": 4.943, "c": 3.928}, "sites": [["La", "1a", 0, 0, 0], ["Ni", "2c", "1/3", "2/3", 0], ["Ni", "3g", 0.5, 0, 0.5]], "relaxed_in": "r²SCAN+D4", "starting_structure": "a measured one from the Crystallography Open Database"}, "values": {"bulk_modulus_in_GPa": 151, "shear_modulus_in_GPa": 64, "Young's_modulus_in_GPa": 169}, "notes_on_the_results": {"notes": ["Elastic constants in GPa (atoms relaxed under strains of about 2%, x along a and y in the plane of a and b): C₁₁ = 221, C₁₂ = 117, C₁₃ = 98.8, C₃₃ = 288, C₄₄ = 68.0.", "A polycrystal, by Hill's mean: bulk modulus 151 GPa, shear modulus 64.2 GPa, Young's modulus 169 GPa, Poisson's ratio 0.31.", "A scan of these strained cells with the program dftd4 found no sharp step in D4."]}, "run_times": {"this_calculation": ["Our DFT code, r²SCAN+D4 relaxation in a fixed cell for the elastic constants, 5 runs (6 atoms, 3,332 k-points, spin-polarised): from 23 s (1 step) to 3.6 min (4 steps) on 16 vCPUs (AMD EPYC), summing to 7.7 min.", "dftd4, D4 dispersion coefficients under strain (6 atoms): 1 s on 4 vCPUs (Intel Xeon).", "Together these used 2.1 vCPU-hours."]}}